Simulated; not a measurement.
{"formula": "Co3Ni5", "space_group": "P2/m", "property": "magnetic moments under pressure", "method": {"name": "r²SCAN, from cells of slightly less and more volume with the shape and atoms relaxed, at 0 K", "program": "dft", "known_error": "In our tests of r²SCAN on three strongly magnetic metals, the net moment's fall with pressure was within 12% of the measured one in two of them, but three times too small in YFe₂, and in 29 crystals whose d ln m/d ln V was 1 or more, another meta-GGA found no magnetic order in half, and typically differed by a factor of two in the rest."}, "notes": ["The remaining notes are on the crystal's structure and ground state.", "r²SCAN puts the magnetic metals Cr, Fe and Co too low in energy beside many of their compounds, so one that has been made can seem unstable, most of all where that element is among its competing phases.", "r²SCAN can give a metal moments that are too large, or that the real one lacks, and can choose the wrong order."], "values": {"log_moment_slope_with_log_volume": 0.5, "hydrostatic_bulk_modulus_GPa": 219}, "structure": {"cell": {"a": 4.902, "b": 3.523, "c": 5.402, "beta": 114.78}, "sites": [["Co", "1a", 0, 0, 0], ["Co", "2n", 0.1212, 0.5, 0.7482], ["Ni", "1d", 0.5, 0, 0], ["Ni", "2m", 0.2488, 0, 0.4997], ["Ni", "2n", 0.3767, 0.5, 0.2479]], "relaxed_in": "r²SCAN", "starting_structure": "a calculated one from the Alexandria database"}, "ground_state": {"method": "r²SCAN", "program": "dft", "energy_above_hull_meV_per_atom": 17, "magnetic_order": "ferromagnetic"}, "notes_on_the_results": {"notes": ["With 2% less and more volume (steps of 0.02 in ln V), and the shape and atoms relaxed, in the same magnetic order, the pressure changes by +4.59 and −4.17 GPa, which is a bulk modulus of 219 GPa. Each 1% of volume changes a by 0.30%, b by 0.41% and c by 0.24%, and the angles too.", "The integral of the spin density's size, which is 1.36 μB per atom, changes by −1.04% when squeezed and by +0.97% when stretched, so d ln m/d ln V is 0.50. The net moment changes by −0.077 and +0.070 μB per formula unit."]}, "run_times": {"this_property": ["r²SCAN relaxation in a fixed cell, 9 runs (8 atoms, 1,008 k-points, spin-polarised): from 32 s (1 step) to 48 s (3 steps) on 16 vCPUs, summing to 5.9 min."]}}